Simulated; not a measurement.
{"formula": "Y2Te3", "space_group": "R-3m", "property": "point defect", "of": {"defect": "interstitial H"}, "method": {"name": "HSE06 supercell at one k-point, with the atoms held where r²SCAN+rVV10 left them after a search in PBEsol, and corrected for its size", "program": "VASP 6.6.1, with our DFT code for the band gap and the permittivities, and pydefect 0.10.1 for the correction", "known_error": "Hydrogen's levels were 0.09 eV from measured ones on average in eight semiconductors."}, "notes": ["Charges from +1 to −1 were calculated, in a supercell of 50 atoms whose images lie 11.5 Å apart. There, at one mean-value k-point, away from Γ, VASP relaxed 13 defect structures with PBEsol, and then, with r²SCAN+rVV10, the best at each charge that the defect held. A relaxation stops, often at its first step in the second functional, once it is predicted to gain under 4 meV more in the first or 8 meV in the second, and that gain is counted. One that runs out of steps may have up to 50 meV left. The size correction (after Kumagai and Oba) uses a static permittivity of 7.7 to 17.2 by axis.", "Only its likeliest places were calculated, so a lower one may have been missed. Only the nearest neighbours are listed, so longer bonds may be left out.", "The remaining notes are on the crystal's structure and ground state.", "The gap in r²SCAN+rVV10 is typically 20 to 30% too narrow, by our tests.", "With spin–orbit coupling a gap in r²SCAN+rVV10 is usually too narrow, so it needn't be nearer the real one than the gap without."], "caution": "The crystal's structure or ground state is in some doubt; see the notes after the results.", "structure": {"cell": {"a": 4.365, "c": 31.413}, "sites": [["Y", "6c", 0, 0, 0.3969], ["Te", "3a", 0, 0, 0], ["Te", "6c", 0, 0, 0.2196]], "relaxed_in": "r²SCAN+rVV10", "starting_structure": "a calculated one from the Alexandria database"}, "values": {"host_band_gap_eV": 1.51, "stable_charges": [1, -1], "transition_levels": [{"charges": "+1/-1", "above_valence_band_eV": 0.79, "below_conduction_band_eV": 0.72}]}, "ground_state": {"method": "r²SCAN+rVV10", "program": "our DFT code", "energy_above_hull_meV_per_atom": 74, "magnetic_order": "none"}, "notes_on_the_results": {"notes": ["VASP then ran HSE06 on four of the defect's structures and on the perfect cell, with the atoms held. Those are the states that were stable in r²SCAN or might become so, and the hybrid hasn't tested any other charge. The valence-band top is the perfect cell's highest level, moved by r²SCAN's step from its k-point to the true top, and the gap of 1.5 eV is HSE06's by our DFT code. These values leave out spin–orbit coupling, which narrows the ground state's gap by 0.21 eV.", "As the Fermi level rises through the gap, the defect's charge goes from +1 to −1. (+1/−1) lies 0.79 eV above the valence-band top and 0.72 eV below the conduction-band bottom. It takes more than one electron at once (negative U), and there the charge 0 lies 0.57 eV higher.", "Counting from the valence-band top, the study from r²SCAN+rVV10's energies, in the same gap, has (+1/−1) at 0.73 eV.", "At a charge of +1, it has 1 Te at 1.72 Å. At a charge of −1, it has 3 Y at 2.25 Å.", "The remaining notes are on the crystal's structure and ground state.", "The crystal lies 74 meV per atom above another structure of this formula, one from the Materials Project in space group Fddd."]}, "run_times": {"this_property": ["Our DFT code, r²SCAN single point, 2 runs (5 atoms): 5 s (64 k-points) and 9 s (338 k-points) on 4 vCPUs (Intel Xeon).", "Our DFT code, r²SCAN single point with band energies, 4 runs (5 atoms): from 7 s (64 k-points, bands at 19 k-points) to 9 s (64 k-points, bands at 49 k-points) on 4 vCPUs (Intel Xeon), summing to 31 s.", "Our DFT code, HSE06 single point with band energies (5 atoms, 100 k-points, bands at 4 k-points): 80 s on 16 vCPUs (Intel Xeon).", "Our DFT code, r²SCAN DFPT Γ-point phonons, permittivity and Born charges with their ground state (5 atoms, 100 k-points, 500-point k-mesh for the density and further k-points of its own for the field's response): 71 s on 16 vCPUs (Intel Xeon).", "pydefect, finite-size charge corrections, 21 runs: 2 to 3 s each on 4 vCPUs (AMD EPYC), summing to 52 s.", "Its runs, timed or not, include those on the perfect crystal, and the semilocal search for the defect's structures."]}}